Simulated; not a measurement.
{"formula": "DyZn12", "space_group": "I4/mmm", "property": "electric field gradients and quadrupole couplings", "method": {"name": "r²SCAN", "program": "our DFT code", "known_error": "In our tests on 74 crystals, 83 quadrupole couplings of various elements lay typically 10% from the measured ones, and within 25% four times in five, though small ones can be far off."}, "notes": ["The gradients are for atoms at rest. Vzz is the tensor's principal value of largest size. A coupling is the size of eQVzz/h, for the isotope's tabulated quadrupole moment Q (Stone, IAEA, INDC(NDS)-0833, 2021). A site's number counts its element's sites in the structure's order.", "In our tests on five metals of lanthanides with 4f in the core, each relaxed in both codes, our DFT code's and VASP's gradients at atoms other than the lanthanide and Pt differed by up to a quarter, and small ones and their asymmetries by more.", "Any hyperfine field from the 4f moments of Dy is left out.", "The remaining notes are on the crystal's structure and ground state.", "Dy is calculated as trivalent, with its 4f electrons held in the core, so their moment and levels are left out. Its PAW file is pslibrary's, regenerated with an added f projector that was set by agreement with VASP."], "caution": "Some of these results are doubtful; see the notes after them.", "values": {"sites": {"Dy": {"Vzz_1e21_V_per_m2": null}, "Zn1": {"Vzz_1e21_V_per_m2": 1.56, "asymmetry": 0.95, "Vzz_axis": "at right angles to c", "isotope": "67Zn", "quadrupole_coupling_size_MHz": 4.61, "highest_NQR_line_MHz": 1.23}, "Zn2": {"Vzz_1e21_V_per_m2": -3.63, "asymmetry": 0.8, "Vzz_axis": "at right angles to c (towards a neighbouring Zn)", "isotope": "67Zn", "quadrupole_coupling_size_MHz": 10.7, "highest_NQR_line_MHz": 2.93}, "Zn3": {"Vzz_1e21_V_per_m2": 1.91, "asymmetry": 0.23, "Vzz_axis": "at right angles to c", "isotope": "67Zn", "quadrupole_coupling_size_MHz": 5.62, "highest_NQR_line_MHz": 1.67}}}, "structure": {"cell": {"a": 8.745, "c": 5.115}, "sites": [["Dy", "2a", 0, 0, 0], ["Zn", "8f", 0.25, 0.25, 0.25], ["Zn", "8i", 0.3544, 0, 0], ["Zn", "8j", 0.2823, 0.5, 0]], "relaxed_in": "r²SCAN", "starting_structure": "a calculated one from the Materials Project"}, "ground_state": {"method": "r²SCAN", "program": "our DFT code", "energy_above_hull_meV_per_atom": 0, "magnetic_order_without_4f_moments": "none"}, "notes_on_the_results": {"notes": ["In 10²¹ V/m², Vzz comes out as +1.11 (asymmetry 0.00) at Dy. That isn't given as a value, since the 4f electrons are frozen as a round shell, which leaves out their own gradient.", "At Zn1, a coarser mesh of k-points changes the gradient by 6%.", "At Zn3, a coarser mesh of k-points changes the gradient by 9%.", "Where the asymmetry is near 1, Vzz's sign and axis say little."]}, "run_times": {"this_property": ["Our DFT code, r²SCAN single point with electric field gradients (13 atoms, 1,215 k-points): 16 s on 16 vCPUs (AMD EPYC).", "Our DFT code, r²SCAN single point with electric field gradients (13 atoms, 500 k-points): 29 s on 4 vCPUs (AMD EPYC).", "Together these used 6.2 vCPU-minutes."]}}